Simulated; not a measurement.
{"formula": "GdIrCu", "space_group": "Imma", "property": "magnetic ground state among collinear orders", "method": {"name": "r²SCAN", "program": "dft", "known_error": "On compounds whose moments are Gd's in our tests, it told rightly whether a magnet has a net moment or is an antiferromagnet in 74 of 88, and gave a net moment to 14 of the 68 antiferromagnets. Its competing phases and elements may have used any of our builds. Put on one zero, their energies agreed within 0.13 meV per atom in nine of ten, but about one magnetic run in fifty ended in another state."}, "notes": ["The moments are spins alone, and a site's is that within a sphere whose radius is about 0.4 of its atom's shortest bond.", "The values with spin–orbit coupling rest on a further run, with no atom moved and the spins started along c. All the others leave it out.", "The polarisation is averaged over about 0.1 eV.", "r²SCAN can choose the wrong magnetic order in a metal."], "caution": "Some of these results are doubtful; see the notes after them.", "structure": {"cell": {"a": 4.963, "b": 5.546, "c": 7.491}, "sites": [["Gd", "4e", 0, 0.25, 0.6243], ["Ir", "4a", 0, 0, 0], ["Cu", "4c", 0.25, 0.25, 0.25]], "relaxed_in": "r²SCAN", "starting_structure": "a calculated one, made by putting other elements into a structure from the Materials Project or the Crystallography Open Database and relaxing it with the learned potential PET-OMat"}, "values": {"magnetic_order": "ferromagnetic", "kind_of_order_is_decided_in_this_method": false, "net_moment_μB_per_formula_unit": 7.15, "magnetisation_T": 1.62, "site_moments_μB": {"Gd": 7.1, "Ir": -0.15}, "spin_polarisation_at_fermi_level_percent": 20, "with_spin_orbit": {"sizes_of_spin_moments_μB": {"Gd": 7.07}, "net_spin_moment_μB_per_formula_unit": 7.12}, "without_it_on_the_same_k_points": {"sizes_of_spin_moments_μB": {"Gd": 7.1}, "net_spin_moment_μB_per_formula_unit": 7.16}, "list_of_orders": [{"order": "parallel spins", "energy_meV_per_magnetic_atom": 0}, {"order": "spins opposed in all of the Gd–Gd pairs at 3.11 Å, none at 3.34 Å and none at 6.27 Å", "energy_meV_per_magnetic_atom": 2.2}, {"order": "spins opposed in none of the Gd–Gd pairs at 3.11 Å, half at 3.34 Å and half at 6.27 Å", "energy_meV_per_magnetic_atom": 4.3}, {"order": "spins opposed in half of the Gd–Gd pairs at 3.11 Å, all at 3.34 Å and none at 6.27 Å", "energy_meV_per_magnetic_atom": 5.1}]}, "ground_state": {"method": "r²SCAN", "program": "dft", "energy_above_hull_meV_per_atom": 0}, "notes_on_the_results": {"notes": ["By their coarse meshes of k-points, the list's energies can be several meV off.", "The magnetic order is undecided, since the lowest states are too close to rank with confidence. One of them has opposed spins and no net moment, and the values are for another.", "This is the lowest state found from ten collinear starts. The list's distances and energies, per Gd, are from rougher runs with fewer k-points, on the structure relaxed from parallel spins. With the full k-points, and relaxed only where that promised a gain, the best other state lies 2.3 meV per Gd higher. The list leaves out further states, from +5.4 up."]}}